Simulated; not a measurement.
{"formula": "Ni3Pt4Sb", "space_group": "I4/mmm", "property": "magnetocrystalline anisotropy and orbital moments", "method": {"name": "r²SCAN with spin–orbit coupling, in the projected form, by second variation, summed by tetrahedra", "program": "dft", "known_error": "On 20 ferromagnetic metals in our tests, given their measured structures and orders, it had the measured easy direction for 16 and the anisotropy constant within a factor of two for 10, but another order can reverse its sign. r²SCAN has no unique form for spins that can tilt. On 60 random magnets with small cells, in the DFT code but with smearing, older PAW data and coarser k-meshes, the spin–orbit part in its multicollinear form, which we trust less, differed from the projected form's by a median of 21%, and had the other sign for 6. In the projected form, second variation came within 10% of self-consistent runs for 56 of the 58 of those that had both."}, "notes": ["With so heavy an element, second variation can be a third off a self-consistent result.", "The anisotropy is for 0 K, and includes the dipolar energy. We haven't tested the orbital moments against measurements.", "An element's sites are numbered as they come in the structure.", "The remaining notes are on the crystal's structure and ground state.", "r²SCAN can give a metal moments that are too large, or that the real one lacks, and can choose the wrong order."], "caution": "The crystal's structure or ground state is in some doubt; see the notes after the results.", "values": {"anisotropy_constant_MJ_per_m3": -6.48, "anisotropy_energy_meV_per_magnetic_atom": -1.5, "easy_plane_at_right_angles_to": "c", "direction_is_clear_of_the_k_point_error": true, "field_that_turns_it_out_of_the_plane_T": 51, "spin_magnetisation_T": 0.32, "orbital_moments_μB": {"spins along c": {"Ni1": -0.007, "Ni2": 0.024, "Pt": 0.053}, "spins along a": {"Ni1": 0.01, "Ni2": 0.031, "Pt": 0.051}}}, "structure": {"cell": {"a": 3.925, "c": 14.78}, "sites": [["Ni", "2a", 0, 0, 0], ["Ni", "4e", 0, 0, 0.2483], ["Pt", "8g", 0, 0.5, 0.1326], ["Sb", "2b", 0, 0, 0.5]], "relaxed_in": "r²SCAN", "starting_structure": "a calculated one from the Alexandria database"}, "ground_state": {"method": "r²SCAN", "program": "dft", "energy_above_hull_meV_per_atom": 60, "magnetic_order": "ferromagnetic", "kind_of_order_is_decided_in_this_method": false}, "notes_on_the_results": {"notes": ["Spin–orbit coupling is added to the collinear state by second variation. In r²SCAN the spin moments within atomic spheres are Ni1 0.57, Ni2 0.99, Pt 0.20 μB.", "The spins lie in the plane at right angles to c. Along c they cost 1.54 meV per magnetic atom more, so K = −6.48 MJ/m³, to within about 0.10 from the k-points and how they are summed.", "In meV per magnetic atom, the energy along a less that along c is made of −1.54 from spin–orbit coupling in second variation with smearing, +0.01 from removing the smearing and +0.00 from the dipolar fields between the atoms (without a sample's shape). Half the change in each element's spin–orbit energy is Ni +0.23, Pt −1.41, Sb −0.04. That splits what two elements cause together equally between them, and would add up to the first part if second order were exact.", "Orbital moments are means over a site's atoms, projected on orthogonalised (Löwdin) atomic orbitals, in second variation, and positive where parallel to the atom's spin.", "As a magnet it has no easy axis, and so no magnetic hardness.", "The dipolar part is summed over the spin density of the run without spin–orbit coupling. It leaves out each atom's field on itself, taking an atom to be all the points that lie nearest to it.", "In its projected form, r²SCAN sees the spin density only along the direction that is being tested, so a tilt of the spins away from that direction has no exchange field.", "By the DFT code's own check, the state without spin–orbit coupling may be unstable. No lower one was sought, and it could have another anisotropy.", "The finest k-mesh has 4,096 points. The directions' energies are summed on it by tetrahedra, which have no smearing but converge more slowly with the k-mesh. The density, the spin and orbital moments and the elements' shares have a Gaussian smearing of 0.1 eV. The PAW data and the cutoff, of 627 eV, are the defaults of the DFT code.", "The remaining notes are on the crystal's structure and ground state.", "The magnetic order is undecided, since the lowest states are too close to rank with confidence."]}, "run_times": {"this_property": ["r²SCAN single point (8 atoms, 512 k-points, spin-polarised): 31 s on 4 vCPUs (Intel Xeon).", "NumPy and SciPy, dipolar sum over the spin density: 3 s on 4 vCPUs (Intel Xeon).", "r²SCAN single point with force-theorem magnetic anisotropy, continued from the converged state, 2 runs (8 atoms, 512 k-points, spin-polarised): 66 s and 3.1 min (4,096-point k-mesh for the non-self-consistent bands) on 4 vCPUs (Intel Xeon).", "Together these used 19 vCPU-minutes."]}}